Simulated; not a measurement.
{"formula": "CaCuScSeS2", "space_group": "Cmcm", "property": "Bader charges", "method": {"name": "r²SCAN, with Bader's analysis of the density", "program": "our DFT code", "known_error": "In our tests on over 100 crystals, our DFT code's and VASP's mean charges of an element differed by 0.01 e in the median, and by about 0.3 e at most, in perchlorates, where our DFT code's match a calculation with all the electrons."}, "notes": ["A Bader charge is not an oxidation state: in a salt it's usually smaller, and in an alloy it also counts how the atoms share the space.", "Our own script averages the atoms' charges, and gives any maximum of the density on a bond between two like atoms of a non-metal or metalloid to those atoms.", "The remaining notes are on the crystal's structure and ground state.", "r²SCAN puts Cu's and Ag's filled d levels too high, so such a compound's gap is typically 0.6 to 1.1 eV too narrow, and can close."], "structure": {"cell": {"a": 3.777, "b": 12.76, "c": 10.043}, "sites": [["Ca", "4c", 0, 0.2313, 0.25], ["Cu", "4c", 0, 0.5256, 0.25], ["Sc", "4a", 0, 0, 0], ["Se", "4c", 0, 0.9073, 0.25], ["S", "8f", 0, 0.3691, 0.5677]], "relaxed_in": "r²SCAN", "starting_structure": "a calculated one from the Open Quantum Materials Database"}, "values": {"mean_charges_e": {"Ca": 1.53, "Cu": 0.34, "Sc": 1.84, "Se": -1.17, "S": -1.27}, "mean_basin_volumes_Å3": {"Ca": 13.8, "Cu": 12.8, "Sc": 10.4, "Se": 28.5, "S": 27.8}}, "ground_state": {"method": "r²SCAN", "program": "our DFT code", "energy_above_hull_meV_per_atom": 33, "magnetic_order": "none"}, "run_times": {"this_property": ["Our DFT code, r²SCAN single point with Bader charges (12 atoms, 160 k-points): 26 s on 4 vCPUs (AMD EPYC)."]}}